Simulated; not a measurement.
{"film": "organosilicate glass (SiCOH) with one methyl group to each Si", "gas": "CH₄", "method": "Plane-wave PAW DFT in VASP 6.6.1, at Γ, in fixed periodic cells with one neutral molecule or atom of the gas. The learned potential PET-MAD-S 1.6, with D3, proposed the sites and paths, and chose the optimiser's steps. Any structure here was then relaxed on r²SCAN+rVV10's own forces, with a cutoff of 400 eV and VASP's standard PAW datasets for most non-metals. Those settings also gave the vibrations, and leave multiple bonds such as N₂'s about 1% too long. Energies are single points at those structures, with more accurate datasets and a cutoff of 600 eV, in r²SCAN+rVV10, rev-vdW-DF2, PBE0-D3(BJ) and r²SCAN. The last lacks long-range dispersion, and any of them may prefer another site or path than the first's. Spin is assumed to be absent. Energies have no zero-point or thermal term, unless they say so.", "cells": "The film is modelled by 5 periodic cells, with no surface, which were chosen from 12 for a low energy and a wide gap. Each was built from chosen groups, with no dangling bond, by Wooten, Winer and Weaire's bond switching on our own rough springs, at a chosen 1.3 g/cm³, so its chemistry is assumed, and a deposited film has more defects. The learned potential PET-MAD-S 1.6 then relaxed each, with or without a brief anneal, and kept whichever of 70 or more local disturbances lowered it, and r²SCAN+rVV10 relaxed it to zero stress. This case tried 5 of them, with their atoms relaxed again in VASP.", "check_against_measurements": "This case has no verdict of its own. r²SCAN+rVV10's medians, with zero-point energy, were compared with measurements by marks that were set beforehand. Plain, melt-quenched amorphous SiO₂ passes, against silica glass. For He, Ne, H₂, O₂, Ar and N₂ the barriers to diffusion are off by 0.11 eV (14%) on average, and the permeabilities, at 200 to 1,000 °C, by a factor of 5. With Kr too, the permeabilities' activation energies are off by 0.16 eV (19%). Ar's barriers are too high, and O₂'s and N₂'s too low. SiO₂ of ordinary density that was built by bond switching is too open: its permeabilities are about 30 times too high, and their activation energies just miss their mark of 25%. A looser set of four barriers to diffusion, whose real films may differ from these cells, is off by 44%, and misses its mark of 35%. He's in amorphous ZrSiO₄ is within 1%, and water's is too low by under 10% in SiO₂ and by about a quarter in porous SiCOH, but H₂'s in hydrogenated carbon is six times too high. Against membranes that probably have pores or defects, with no mark, the activation energies of He and H₂ in SiC:H are six to eight times too high, and in the most methylated SiCOH, He's is about 20% too high and CO₂'s a third of the measured one. So a deposited film may pass a gas far more easily than these cells do.", "known_errors": "These are of the barrier to permeation in r²SCAN+rVV10, with percentages of the values' mean size. A case's cells scatter by 0.42 eV (37%) on average, as a standard deviation, so a median of five is itself rough. In cells of 22 films, nearly all of light elements, eight k-points or single points in a second code (our DFT code) each moved it by under 0.01 eV (under 1%) on average. Relaxing at the final settings moved it by 0.02 eV (1%), mostly through one cell that fell by a fifth. In the learned potential, eight copies of the cell with one molecule lowered it by 0.04 eV (3%) on average, and by up to 0.12 eV, in the 20 that converged. A harder search from another seed gave the same value, to 0.03 eV, in 24 of 28 cells, a lower one in two, a higher one in one, and no path in one. ", "film_alone": {"atoms_in_a_cell": {"Si": 22, "C": 22, "O": 33, "H": 66}, "density_g_per_cm3": 1.49, "median_gap_at_Γ_eV": {"r²SCAN+rVV10": 5.89, "rev-vdW-DF2": 5.12, "PBE0-D3(BJ)": 7.6, "r²SCAN": 6.04}}, "definitions": "A cell's path is the lowest that was found on which the gas can go on without end, in any one direction, through the periodic film. A window is a narrow place between two voids, and a top is a maximum of the energy along a path. The barrier to permeation is the highest top's energy minus the free gas's, and is negative where the whole path lies below that. The barrier to diffusion is that top's energy minus the cell's lowest site's, for a gas that has come to equilibrium among the sites. The gas has to stay whole, with no new covalent bond, though it may bind to a metal's ion, and H₂O, NH₃, HF and H₂ to any cation. Nothing here includes pinholes, cracks, grain boundaries, pores wider than a cell or transport after a reaction, any of which can carry far more in a real film. The potential searched the windows, dropping any hop in which the gas reacts, and it alone shows that a path joins up. DFT converged those of its tops that could be the highest, and their rivals, and then relaxed to both sides of the highest. A ring is a loop of the film's bonds at that top. The gas is followed in straight lines from the top to the minima on both sides, and may cross the smallest ring well before or after the top, which counts only if that ring is still whole. A larger ring is also named if one was found around the gas at the top. A top's lowest vibration is taken for the one along the path, and is left out. The gas's vibrations are harmonic, with the film held. One whose force constant is negative or under 0.05 eV/Å² is listed as soft, and is raised to that wherever it's used. The film's strain energy is that of its atoms as they stand, with the gas taken away, minus the relaxed film's. Two of the film's atoms count as bonded up to 0.33 Å beyond their covalent radii's sum, but not a metal to a metal, Si or Ge, nor two cations that only share an edge. A bond is listed as broken or made only if their distance also changes by more than 0.5 Å.", "cells_with_a_value": 5, "doubts": ["Some of these results are doubtful; see the notes after them."], "median_barrier_to_permeation_eV": {"r²SCAN+rVV10": 0.28, "rev-vdW-DF2": 0.36, "PBE0-D3(BJ)": 0.29, "r²SCAN": 0.52}, "methods_with_dispersion_agree_on_that": {"on_the_sign": true, "spread_eV": 0.08, "as_a_percent_of_r²SCAN+rVV10's": 29}, "median_barrier_to_diffusion_eV": {"r²SCAN+rVV10": 0.56, "rev-vdW-DF2": 0.61, "PBE0-D3(BJ)": 0.56, "r²SCAN": 0.56}, "r²SCAN+rVV10's_medians_with_the_gas's_zero-point_energy_eV": {"permeation": 0.34, "diffusion": 0.57}, "rough_permeability": {"about": "By transition-state theory at each cell's highest top alone: (kT/h) × (q_top/q_gas) × exp(−E/kT) × L²/(3V) ÷ RT. E is the barrier to permeation with no zero-point energy, L the path's repeat and V the cell's volume. q_top is the partition function of the gas's vibrations there, less the lowest, and q_gas the free ideal gas's in a unit volume, both from the bottoms of their wells. Every method takes r²SCAN+rVV10's vibrations. For a dilute gas, the flux through a film is this times the difference in pressure, divided by the thickness. It leaves out other paths and tops, tunnelling, the film's own motion and any change in the film on heating. It's therefore uncertain by a power of ten at best, and by many where the barrier is high, the film is cold or the cells differ.", "median_log10_of_mol_per_m_s_Pa": {"25 °C": {"r²SCAN+rVV10": -20.0, "rev-vdW-DF2": -21.4, "PBE0-D3(BJ)": -20.3, "r²SCAN": -24.1}, "200 °C": {"r²SCAN+rVV10": -17.8, "rev-vdW-DF2": -18.7, "PBE0-D3(BJ)": -18.0, "r²SCAN": -20.4}, "400 °C": {"r²SCAN+rVV10": -16.6, "rev-vdW-DF2": -17.3, "PBE0-D3(BJ)": -16.8, "r²SCAN": -18.5}}, "r²SCAN+rVV10's_in_each_cell": {"25 °C": [-20.0, -24.9, -21.0, -16.3, -19.6], "200 °C": [-17.8, -21.2, -18.6, -15.4, -17.6], "400 °C": [-16.6, -19.1, -17.3, -14.9, -16.5]}}, "by_cell": {"cell 1": {"search": "The potential tried 73 windows and relaxed 42 hops among 74 sites, in 31,891 force calls. The path repeats after 12.0 Å. DFT was run at 3 of its 7 tops, and at 1 of rival paths.", "highest_top": {"energy_above_the_free_gas_eV": {"r²SCAN+rVV10": 0.28, "rev-vdW-DF2": 0.36, "PBE0-D3(BJ)": 0.29, "r²SCAN": 0.52}, "r²SCAN+rVV10": {"it_is": "the highest of a few structures that were relaxed across the path, as no saddle converged near the proposed one", "zero-point_energy_above_the_free_gas's_eV": 0.06, "gas's_wavenumbers_per_cm": [100, 140, 220, 240, 300, 1310, 1320, 1330, 1540, 1550, 3020, 3130, 3150, 3170], "gas's_bonds_Å": [1.088, 1.089, 1.091, 1.091], "nearest_contacts_Å": "H···H 2.06, H···H 2.28, H···H 2.29, H···H 2.30, H···H 2.31, H···H 2.49", "gas's_Bader_charge": 0.0, "from_its_centre_to_the_untouched_film's_nearest_atom_Å": 1.88, "film's_largest_move_Å": "H 1.66", "film's_strain_energy_eV": 0.41, "film's_bonds_changed": "none", "gas's_atoms_from_its_centre_Å": "C 0.00 0.00 0.00; H -0.60 0.52 0.74; H -0.36 0.26 -1.00; H -0.09 -1.08 0.14; H 1.05 0.29 0.11", "film's_atoms_within_4_Å_of_that_centre": "H 1.40 -0.58 -2.24; H -2.66 -0.43 0.26; H 1.67 1.14 -1.92; H 0.73 2.79 0.13; H -1.98 -1.72 1.24; H 0.27 -0.83 2.81; H -0.95 0.45 2.77; C 1.84 0.33 -2.64; C -2.85 -1.43 0.65; H -1.68 2.28 -1.62; H -2.48 2.28 0.67; C -0.30 -0.14 3.43; O 3.38 1.07 0.59; C 1.49 3.21 0.79; H 1.27 2.89 1.81; O -2.06 -2.55 -1.91; H -1.31 3.17 1.66; H 2.92 0.18 -2.68; H 0.40 0.55 3.91"}}, "barrier_to_diffusion_eV": {"r²SCAN+rVV10": 0.56, "rev-vdW-DF2": 0.61, "PBE0-D3(BJ)": 0.56, "r²SCAN": 0.56}}, "cell 2": {"search": "The potential tried 73 windows and relaxed 72 hops among 86 sites, in 53,808 force calls. The path repeats after 11.8 Å. DFT was run at 1 of its 5 tops, and at 8 of rival paths.", "highest_top": {"energy_above_the_free_gas_eV": {"r²SCAN+rVV10": 0.52, "rev-vdW-DF2": 0.61, "PBE0-D3(BJ)": 0.55, "r²SCAN": 0.8}, "r²SCAN+rVV10": {"it_is": "the highest of a few structures that were relaxed across the path, as no saddle converged near the proposed one", "zero-point_energy_above_the_free_gas's_eV": 0.08, "gas's_wavenumbers_per_cm": [170, 190, 230, 320, 370, 1310, 1320, 1340, 1550, 1550, 3030, 3160, 3170, 3180], "gas's_bonds_Å": [1.087, 1.088, 1.088, 1.09], "nearest_contacts_Å": "H···H 2.08, H···H 2.10, H···H 2.13, H···H 2.20, H···H 2.28, H···H 2.33", "gas's_Bader_charge": 0.0, "from_its_centre_to_the_untouched_film's_nearest_atom_Å": 1.76, "film's_largest_move_Å": "H 2.31", "film's_strain_energy_eV": 0.55, "film's_bonds_changed": "none", "gas's_atoms_from_its_centre_Å": "C 0.00 0.00 0.00; H 0.06 1.09 0.03; H 0.99 -0.41 -0.20; H -0.69 -0.31 -0.78; H -0.35 -0.36 0.97", "film's_atoms_within_4_Å_of_that_centre": "H 0.32 1.19 -2.15; H -1.60 -1.97 0.63; H 1.38 0.21 2.33; H 2.22 1.20 1.14; H -0.28 -2.60 -0.97; H -2.59 1.09 0.56; H 1.46 -2.27 -1.12; H 1.35 -0.17 -2.63; H -2.08 2.04 -0.85; C 1.93 1.15 2.19; H -0.83 -0.87 2.94; C 1.01 0.83 -2.92; H -2.11 0.29 2.48; C 0.71 -3.05 -0.96; O -0.18 2.95 1.49; C -2.56 2.09 0.13; H 3.25 1.17 -0.46; C -2.43 -2.62 0.31; H -2.61 -2.43 -0.76; C -1.69 -0.29 3.31; H 1.88 1.49 -2.92; H 0.81 3.62 -0.98; Si 0.95 2.64 2.61; H 3.50 -0.89 1.37; Si -1.73 3.35 1.18"}}, "barrier_to_diffusion_eV": {"r²SCAN+rVV10": 0.76, "rev-vdW-DF2": 0.84, "PBE0-D3(BJ)": 0.78, "r²SCAN": 0.8}}, "cell 3": {"search": "The potential tried 74 windows and relaxed 82 hops among 93 sites, in 49,780 force calls. The path repeats after 11.9 Å. DFT was run at 3 of its 6 tops, and at 6 of rival paths.", "highest_top": {"energy_above_the_free_gas_eV": {"r²SCAN+rVV10": 0.3, "rev-vdW-DF2": 0.43, "PBE0-D3(BJ)": 0.32, "r²SCAN": 0.56}, "r²SCAN+rVV10": {"zero-point_energy_above_the_free_gas's_eV": 0.08, "gas's_wavenumbers_per_cm": [150, 190, 230, 260, 310, 1310, 1320, 1330, 1550, 1550, 3040, 3160, 3180, 3190], "gas's_bonds_Å": [1.087, 1.088, 1.088, 1.089], "nearest_contacts_Å": "H···O 2.25, H···H 2.25, H···H 2.29, H···H 2.29, H···H 2.30, H···H 2.32", "gas's_Bader_charge": 0.0, "from_its_centre_to_the_untouched_film's_nearest_atom_Å": 1.79, "film's_largest_move_Å": "H 2.24", "film's_strain_energy_eV": 0.4, "part_of_that_which_stays_once_the_film_is_relaxed_without_the_gas_eV": 0.12, "film's_bonds_changed": "none", "gas's_atoms_from_its_centre_Å": "C 0.00 0.00 0.00; H -0.76 -0.72 0.31; H 0.89 -0.18 0.60; H -0.35 1.02 0.17; H 0.23 -0.14 -1.06", "film's_atoms_within_4_Å_of_that_centre": "H -2.60 0.69 -0.10; H 2.62 -0.14 -0.84; H 0.05 2.39 -1.63; O 1.01 -2.88 -0.40; H 1.72 2.35 -1.04; O -0.93 0.94 2.80; H 1.86 1.86 1.65; H -2.67 -1.67 -0.54; O -0.18 -2.66 1.92; O 0.99 0.03 -3.16; C -3.01 1.17 0.79; H 0.71 3.09 1.07; C 1.09 2.56 -1.91; H 2.61 -0.33 2.15; Si -2.41 0.42 2.37; O -2.34 -1.20 2.26; C 3.24 -1.04 -0.92; C 1.21 2.69 1.96; H -2.73 2.23 0.76; Si 2.28 -2.55 -1.37; H 1.42 -0.92 3.31; Si 0.84 -3.57 1.06; H -1.33 -1.94 -3.10; H -1.96 -3.18 -1.14; Si 0.00 2.18 3.25; H 3.77 -1.20 0.02; Si 1.57 1.53 -3.34"}}, "barrier_to_diffusion_eV": {"r²SCAN+rVV10": 0.59, "rev-vdW-DF2": 0.73, "PBE0-D3(BJ)": 0.62, "r²SCAN": 0.64}, "the_step_across_that_top_in_r²SCAN+rVV10": {"gas's_move_Å": 2.5, "film's_largest_move_Å": 2.2, "smallest_ring_found_that_the_gas_passes_through": "our search found none, but can miss a large one", "top_above_the_minima_on_its_two_sides,_at_the_relaxations'_settings_eV": [0.17, 0.02]}}, "cell 4": {"search": "The potential tried 73 windows and relaxed 69 hops among 75 sites, in 36,210 force calls. The path repeats after 12.4 Å. DFT was run at 3 of its 8 tops, and at 7 of rival paths.", "highest_top": {"energy_above_the_free_gas_eV": {"r²SCAN+rVV10": 0.06, "rev-vdW-DF2": 0.14, "PBE0-D3(BJ)": 0.06, "r²SCAN": 0.28}, "r²SCAN+rVV10": {"it_is": "the highest of a few structures that were relaxed across the path, as no saddle converged near the proposed one", "zero-point_energy_above_the_free_gas's_eV": 0.06, "gas's_wavenumbers_per_cm": [120, 150, 170, 180, 310, 1310, 1320, 1330, 1540, 1550, 3020, 3130, 3140, 3160], "gas's_bonds_Å": [1.089, 1.09, 1.091, 1.092], "nearest_contacts_Å": "H···H 2.11, H···H 2.29, H···H 2.46, H···H 2.49, H···H 2.55, H···H 2.55", "gas's_Bader_charge": 0.0, "from_its_centre_to_the_untouched_film's_nearest_atom_Å": 2.01, "film's_largest_move_Å": "H 2.16", "film's_strain_energy_eV": 0.18, "part_of_that_which_stays_once_the_film_is_relaxed_without_the_gas_eV": 0.09, "film's_bonds_changed": "none", "gas's_atoms_from_its_centre_Å": "C 0.00 0.00 0.00; H 0.55 -0.74 -0.59; H -1.06 -0.27 0.03; H 0.11 0.98 -0.46; H 0.39 0.01 1.02", "film's_atoms_within_4_Å_of_that_centre": "H 0.90 2.11 1.14; H -1.25 -1.41 -1.95; H -0.57 -2.50 0.95; H 1.19 -2.51 1.13; H 0.05 0.20 -3.03; H -1.97 -1.24 2.14; H 1.65 0.85 -2.60; C 0.29 -3.12 1.22; C 0.77 1.00 -3.24; H -2.17 -2.62 -1.05; H 0.31 1.95 -2.97; C 1.18 3.17 1.15; C -1.75 -2.37 -2.03; H -3.31 -1.00 0.99; H 2.13 -1.18 2.78; H -1.77 1.40 2.94; H -1.60 2.71 -2.16; H 0.36 3.75 0.72; C -3.06 -1.32 2.01; H 2.07 3.29 0.53"}}, "barrier_to_diffusion_eV": {"r²SCAN+rVV10": 0.3, "rev-vdW-DF2": 0.36, "PBE0-D3(BJ)": 0.31, "r²SCAN": 0.32}}, "cell 5": {"search": "The potential tried 71 windows and relaxed 65 hops among 88 sites, in 38,143 force calls. The path repeats after 11.8 Å. DFT was run at 5 of its 11 tops, and at 3 of rival paths. It found a dip beside the highest, and so searched on beyond that.", "highest_top": {"energy_above_the_free_gas_eV": {"r²SCAN+rVV10": 0.25, "rev-vdW-DF2": 0.32, "PBE0-D3(BJ)": 0.26, "r²SCAN": 0.5}, "r²SCAN+rVV10": {"it_is": "a converged saddle", "zero-point_energy_above_the_free_gas's_eV": 0.06, "gas's_wavenumbers_per_cm": [120, 160, 200, 210, 370, 1310, 1310, 1320, 1540, 1550, 3010, 3130, 3140, 3180], "gas's_bonds_Å": [1.087, 1.09, 1.091, 1.092], "nearest_contacts_Å": "H···H 2.10, H···H 2.13, H···H 2.15, H···O 2.48, H···H 2.49, H···H 2.56", "gas's_Bader_charge": 0.01, "from_its_centre_to_the_untouched_film's_nearest_atom_Å": 1.67, "film's_largest_move_Å": "H 1.30", "film's_strain_energy_eV": 0.37, "film's_bonds_changed": "none", "gas's_atoms_from_its_centre_Å": "C 0.00 0.00 0.00; H -0.51 0.21 -0.94; H 0.87 0.65 0.09; H 0.32 -1.04 0.02; H -0.69 0.19 0.83", "film's_atoms_within_4_Å_of_that_centre": "H 1.14 -0.53 1.92; H -0.99 -1.90 -1.38; H 0.21 2.68 0.34; H 1.78 -0.62 -2.45; H -1.45 2.84 -0.23; H 3.15 -0.52 0.11; C -0.44 3.26 -0.32; C 1.34 -0.99 2.88; O -0.34 1.84 -2.80; C -1.24 -2.95 -1.23; H 0.84 2.18 2.56; H -2.79 0.67 2.07; H -3.36 1.16 0.46; H 3.37 0.82 -1.02; H -0.32 -3.51 -1.05; O -1.12 -0.56 -3.47; H 1.68 -2.02 2.71; C 3.79 0.34 -0.13; O -3.32 -1.85 0.36; Si 0.14 3.23 -2.07; Si -1.57 1.00 -3.41; H 3.73 1.04 0.71; O -2.89 1.12 -2.47; H 2.48 2.69 -1.52; C 1.74 -0.52 -3.54; Si -2.43 -3.17 0.14"}}, "barrier_to_diffusion_eV": {"r²SCAN+rVV10": 0.47, "rev-vdW-DF2": 0.5, "PBE0-D3(BJ)": 0.48, "r²SCAN": 0.48}, "the_step_across_that_top_in_r²SCAN+rVV10": {"gas's_move_Å": 1.7, "film's_largest_move_Å": 1.2, "smallest_ring_found_that_the_gas_passes_through": "our search found none, but can miss a large one", "top_above_the_minima_on_its_two_sides,_at_the_relaxations'_settings_eV": [0.12, 0.17]}}}, "notes_on_the_results": {"doubts": ["The relaxations from the two sides of cell 1's highest top ended in about the same place, so DFT hasn't shown what it joins.", "Across cell 2's highest top the gas's centre moves only 0.1 Å, so there it only turns or shifts, and a lower path may avoid that.", "The search in cell 2 stopped at its limit, so a lower path is more likely to have been missed there.", "In cell 3, r²SCAN+rVV10 confirmed no saddle at 1 of the path's tops, and slid well aside and below the proposal there, so the value may be too low.", "The search in cell 3 stopped at its limit, so a lower path is more likely to have been missed there.", "The relaxations from the two sides of cell 4's highest top ended in about the same place, so DFT hasn't shown what it joins.", "The search in cell 4 stopped at its limit, so a lower path is more likely to have been missed there."]}, "run_times": ["r²SCAN+rVV10 relaxation and vibrations of the free gas, in VASP (5 atoms): 632 s on 16 vCPUs (Intel Xeon).", "single points in r²SCAN+rVV10, then rev-vdW-DF2, then r²SCAN, then PBE0-D3(BJ), in VASP, 16 runs (5 to 148 atoms): 166 to 1,501 s each on 16 vCPUs (AMD EPYC, Intel Xeon).", "r²SCAN+rVV10 relaxation of the film alone, in VASP, 12 runs (143 atoms): 229 to 1,399 s each on 16 vCPUs (AMD EPYC, Intel Xeon).", "the search for sites and paths with the learned potential PET-MAD-S 1.6, 5 runs (148 atoms): 6,773 to 10,561 s each on 16 vCPUs (AMD EPYC, Intel Xeon).", "r²SCAN+rVV10 relaxation of the gas at a site, in VASP, 20 runs (148 atoms): 156 to 590 s each on 16 vCPUs (AMD EPYC, Intel Xeon).", "r²SCAN+rVV10 search for the saddle at a top, in VASP, 41 runs (148 atoms): 330 to 2,322 s each on 16 vCPUs (AMD EPYC, Intel Xeon).", "r²SCAN+rVV10 relaxations from both sides of the highest top, in VASP, 5 runs (148 atoms): 892 to 2,487 s each on 16 vCPUs (AMD EPYC, Intel Xeon).", "single points in r²SCAN+rVV10, in VASP, 10 runs (143 atoms): 241 to 424 s each on 16 vCPUs (AMD EPYC, Intel Xeon).", "r²SCAN+rVV10 vibrations of the gas in the held film, in VASP, 10 runs (148 atoms): 1,146 to 1,722 s each on 16 vCPUs (AMD EPYC, Intel Xeon)."]}